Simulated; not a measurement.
{"formula": "(O2)Sb(Cl2)F6", "space_group": "P-1", "property": "electric field gradients and quadrupole couplings", "method": {"name": "r²SCAN+rVV10", "program": "dft", "known_error": "In our tests on 74 crystals, none a known magnet or with a U, 83 quadrupole couplings lay typically 10% from the measured ones, but small ones can be far off, and in four salts with nearly degenerate d orbitals Fe's Mössbauer splittings were mostly 1.6 to 3 times too large."}, "notes": ["The gradients are for atoms at rest. Vzz is the tensor's principal value of largest size. A coupling is the size of eQVzz/h, for the isotope's tabulated quadrupole moment Q (Stone, IAEA, INDC(NDS)-0833, 2021). A site's number counts its element's sites in the structure's order.", "Spin–orbit coupling is left out, which can move the gradients at and beside Sb. In our tests it moved some heavy elements' by next to nothing, and Bi's in Bi₂Se₃ by over half.", "The gradients are those of the magnetic state, whose order, uneven filling of the orbitals or slight distortion can give a site a gradient or an asymmetry that the structure's symmetry forbids. Where it makes a site's atoms differ, the largest is given. An NQR line leaves out the hyperfine field of that order, which would split it.", "The remaining notes are on the crystal's structure and ground state.", "Where the moments lie on non-metals, the gap in r²SCAN+rVV10 can be far narrower than a hybrid functional's.", "r²SCAN+rVV10 can choose the wrong magnetic order, or give one to a crystal that really has none."], "caution": "The crystal's structure or ground state is in some doubt; see the notes after the results.", "values": {"sites": {"Sb1": {"Vzz_1e21_V_per_m2": 4.95, "asymmetry": 0.18, "isotope": "121Sb", "quadrupole_coupling_size_MHz": 64.9, "highest_NQR_line_MHz": 19.4}, "Sb2": {"Vzz_1e21_V_per_m2": -3.66, "asymmetry": 0.78, "isotope": "121Sb", "quadrupole_coupling_size_MHz": 48.0, "highest_NQR_line_MHz": 13.2}, "Cl1": {"Vzz_1e21_V_per_m2": 46.6, "asymmetry": 0.67, "Vzz_axis": "towards a neighbouring Cl", "isotope": "35Cl", "quadrupole_coupling_size_MHz": 92.1, "highest_NQR_line_MHz": 49.4}, "Cl2": {"Vzz_1e21_V_per_m2": 46.2, "asymmetry": 0.63, "Vzz_axis": "towards a neighbouring Cl", "isotope": "35Cl", "quadrupole_coupling_size_MHz": 91.2, "highest_NQR_line_MHz": 48.6}, "O1": {"Vzz_1e21_V_per_m2": -12.6, "asymmetry": 0.55, "isotope": "17O", "quadrupole_coupling_size_MHz": 7.82, "highest_NQR_line_MHz": 2.23}, "O2": {"Vzz_1e21_V_per_m2": -13.0, "asymmetry": 0.46, "isotope": "17O", "quadrupole_coupling_size_MHz": 8.05, "highest_NQR_line_MHz": 2.33}, "F1": {"Vzz_1e21_V_per_m2": 14.4, "asymmetry": 0.15}, "F2": {"Vzz_1e21_V_per_m2": 14.7, "asymmetry": 0.09}, "F3": {"Vzz_1e21_V_per_m2": 15.7, "asymmetry": 0.03}, "F4": {"Vzz_1e21_V_per_m2": 15.1, "asymmetry": 0.04}, "F5": {"Vzz_1e21_V_per_m2": 15.9, "asymmetry": 0.04}, "F6": {"Vzz_1e21_V_per_m2": 15.6, "asymmetry": 0.04}}}, "structure": {"cell": {"a": 5.139, "b": 6.471, "c": 11.25, "alpha": 74.79, "beta": 80.46, "gamma": 82.63}, "sites": [["Sb", "1a", 0, 0, 0], ["Sb", "1g", 0, 0.5, 0.5], ["Cl", "2i", 0.3725, 0.2993, 0.175], ["Cl", "2i", 0.3888, 0.5403, 0.775], ["O", "2i", 0.2873, 0.9063, 0.6403], ["O", "2i", 0.4313, -0.002, 0.6739], ["F", "2i", 0.0749, 0.0459, 0.1513], ["F", "2i", 0.0754, 0.3951, 0.6668], ["F", "2i", 0.1616, 0.7161, 0.0389], ["F", "2i", 0.2079, 0.2606, 0.4558], ["F", "2i", 0.296, 0.6624, 0.4584], ["F", "2i", 0.3244, 0.1026, 0.9145]], "relaxed_in": "r²SCAN+rVV10", "starting_structure": "a calculated one from the Materials Cloud three-dimensional crystals database, as copied in the data set Massive Atomic Diversity"}, "ground_state": {"method": "r²SCAN+rVV10", "program": "dft", "energy_above_hull_meV_per_atom": 0, "magnetic_order": "antiferromagnetic", "kind_of_order_is_decided_in_this_method": false}, "notes_on_the_results": {"notes": ["By Löwdin's projections, Cl1's p orbital along the axis of Vzz holds 1.07 electrons, and the two across it 1.82 each on average; Cl2's p orbital along the axis of Vzz holds 1.08 electrons, and the two across it 1.83 each on average. These counts move charge from anions to cations, so they compare only between sites with like neighbours, and to about 0.03 electron. In our tests such counts followed large changes of a gradient, but not always those of about 10%.", "The remaining notes are on the crystal's structure and ground state.", "The magnetic order is undecided, since the lowest states are too close to rank with confidence."]}, "run_times": {"this_property": ["r²SCAN+rVV10 single point with electric field gradients (22 atoms, 120 k-points, spin-polarised): 48 s on 16 vCPUs (AMD EPYC).", "r²SCAN+rVV10 single point (22 atoms, 120 k-points, spin-polarised): 1.7 min on 16 vCPUs (AMD EPYC).", "Together these used 39 vCPU-minutes."]}}